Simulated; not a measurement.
{"formula": "CsLiSe", "space_group": "P4/nmm", "property": "spin–orbit splittings at the band edges", "method": {"name": "r²SCAN with spin–orbit coupling", "program": "dft", "known_error": "In our tests on 11 semiconductors with no atom heavier than tellurium, r²SCAN's split-off energies were typically 5% under the measured ones (in Carrier and Wei, arXiv:cond-mat/0403409), while its gaps are usually too narrow, and its spin splittings have had only one test against measurement (Sakano et al., arXiv:1205.3005)."}, "notes": ["The bands, and so the gap, were made self-consistent with spin–orbit coupling, with no atom moved.", "The crystal has an inversion, which with time reversal keeps every level twofold, so no band's spins are split.", "The remaining notes are on the crystal's structure and ground state.", "The gap in r²SCAN+rVV10 is typically 20 to 30% too narrow, by our tests."], "caution": "Some of these results are doubtful; see the notes after them.", "values": {"r²SCAN_gap_without_the_coupling_eV": 2.76, "r²SCAN_gap_with_the_coupling_eV": 2.63, "valence_top_at": "Z", "conduction_bottom_at": "Z", "valence_spin_splitting_meV": 0, "valence_spin_splitting_coefficient_α_eV_Å": 0, "conduction_spin_splitting_meV": 0, "conduction_spin_splitting_coefficient_α_eV_Å": 0}, "structure": {"origin_choice": 2, "cell": {"a": 4.645, "c": 7.874}, "sites": [["Cs", "2c", 0.25, 0.25, 0.346], ["Li", "2a", 0.75, 0.25, 0], ["Se", "2c", 0.25, 0.25, 0.8326]], "relaxed_in": "r²SCAN+rVV10", "starting_structure": "a calculated one, made by putting other elements into a structure from the Materials Project or the Crystallography Open Database and relaxing it with the learned potential PET-OMat"}, "ground_state": {"method": "r²SCAN+rVV10", "program": "dft", "energy_above_hull_meV_per_atom": 0, "magnetic_order": "none"}, "notes_on_the_results": {"notes": ["Without the coupling, the valence edge at Z has three levels within 673 meV. With it, the second pair of levels there lies 237 meV lower than the first, and the third 836 meV lower. The closest fit to one threefold level has a split-off energy of 366 meV. That doesn't count as a value, since levels so far apart may be unrelated, and fit by chance.", "Without the coupling, the conduction edge isn't a threefold level that lies clear of the other bands, so it gets no split-off energy.", "The remaining notes are on the crystal's structure and ground state.", "An estimate puts this formula's other structure higher. It rests on a stored DFT result in the DFT code's r²SCAN, shifted by a fit to the scale of the DFT code's r²SCAN+rVV10. Only the shift depends on a structure that a learned potential relaxed."]}, "run_times": {"this_property": ["r²SCAN single point, 2 runs (6 atoms): 5 s (75 k-points) and 7 s (216 k-points) on 4 vCPUs (Intel Xeon).", "r²SCAN single point with band energies, 2 runs (6 atoms, 75 k-points): 7 s (bands at 11 k-points) and 13 s (bands at 59 k-points) on 4 vCPUs (Intel Xeon).", "r²SCAN+SOC single point with band energies (6 atoms, 75 k-points, with a search for the band edges over many further k-points): 7 s on 16 vCPUs (Intel Xeon).", "Together these used 4.0 vCPU-minutes."]}}